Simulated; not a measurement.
{"formula": "Fe2CoPtN", "space_group": "P4/mmm", "property": "relaxed structure and formation energy", "method": {"name": "r²SCAN", "program": "our DFT code", "known_error": "On magnetic metals in our tests, it missed measured formation enthalpies by 0.08 eV per atom and volumes by 2% on average. Its competing phases and elements may have used any of our builds. Put on one zero, their energies agreed within 0.13 meV per atom in nine of ten, but about one magnetic run in fifty ended in another state."}, "notes": ["A learned potential took the relaxation's first steps, and DFT finished it. No distortion of lower symmetry was looked for, except any that an order of spins or orbitals brings, so the crystal may be unstable against one.", "The values with spin–orbit coupling rest on a further run, with no atom moved and the spins started along c. All the others leave it out. In our tests on six compounds, our DFT code and VASP differed by 0.01 eV per atom on average in the coupling's effect on the formation energy.", "The hull is built from a list of measured and predicted phases of these elements, in the same method. Most of those were relaxed by a learned potential and then loosely by DFT, which in a few left the potential's cell as it was.", "In our tests the cohesive energies of 22 transition metals missed by 0.4 eV per atom on average, and a compound carries its elements' errors in proportion.", "The states at the Fermi level are averaged over about 0.1 eV.", "Our list of phases has no other structure of this formula, so none was compared.", "r²SCAN can give a metal moments that are too large, or that the real one lacks, and can choose the wrong order."], "structure": {"cell": {"a": 3.873, "c": 3.755}, "sites": [["Fe", "2e", 0, 0.5, 0.5], ["Co", "1a", 0, 0, 0], ["Pt", "1c", 0.5, 0.5, 0], ["N", "1b", 0, 0, 0.5]], "relaxed_in": "r²SCAN", "before_relaxation": {"source": "a calculated one from the Alexandria database", "space_group": "P4/mmm", "cell": {"a": 3.868, "c": 3.79}, "sites": [["Fe", "2e", 0, 0.5, 0.5], ["Co", "1a", 0, 0, 0], ["Pt", "1c", 0.5, 0.5, 0], ["N", "1b", 0, 0, 0.5]]}}, "values": {"formation_energy_eV_per_atom": -0.205, "energy_above_hull_meV_per_atom": 22, "cohesive_energy_eV_per_atom": 5.11, "band_gap_eV": 0.0, "states_at_fermi_level_per_eV_per_atom": 0.55, "unenhanced_sommerfeld_coefficient_mJ_per_K2_per_mol_of_atoms": 1.29, "density_g_per_cm3": 11.19, "volume_Å3_per_atom": 11.27, "magnetic_order": "ferromagnetic", "kind_of_order_is_decided_in_this_method": true, "net_moment_μB_per_formula_unit": 7.73, "formation_energy_with_spin_orbit_eV_per_atom": -0.195, "band_gap_with_spin_orbit_eV": 0.0, "states_at_fermi_level_with_spin_orbit_per_eV_per_atom": 0.57, "dimensions_of_bonding": 3, "is_polar": false, "nearest_neighbours_Å": {"Co–N": 1.88, "Fe–N": 1.94, "Fe–Pt": 2.7}, "neighbours": {"Fe": "2 N at 1.94 Å (180° apart), 4 Co at 2.70 Å, 4 Pt at 2.70 Å and 4 Fe at 2.74 Å", "Co": "2 N at 1.88 Å (180° apart), 8 Fe at 2.70 Å and 4 Pt at 2.74 Å", "Pt": "8 Fe at 2.70 Å and 4 Co at 2.74 Å [cuboctahedron]", "N": "2 Co at 1.88 Å and 4 Fe at 1.94 Å [NCo₂Fe₄ octahedron]"}, "shortest_distances_of_other_pairs_Å": {"Co–Co": 3.75, "Pt–Pt": 3.75}, "lowest_mixture_of_other_formulas": [{"formula": "FeCo", "space_group": "Pm-3m", "share_of_atoms": 0.4, "formation_energy_eV_per_atom": -0.219, "structure_is_from": "the Materials Project"}, {"formula": "FePt", "space_group": "P4/mmm", "share_of_atoms": 0.4, "formation_energy_eV_per_atom": -0.341, "structure_is_from": "the Materials Project"}, {"formula": "N2", "space_group": "Pa-3", "share_of_atoms": 0.2, "formation_energy_eV_per_atom": -0.016, "structure_is_from": "the Materials Project"}], "energy_above_that_mixture_meV_per_atom": 22}, "notes_on_the_results": {"notes": ["The formation energy is relative to ferromagnetic bcc Fe, ferromagnetic fcc Co (lower in r²SCAN than its usual form), fcc Pt and N₂ molecules."]}, "run_times": {"relaxation_and_ground_state": ["The learned potential PET-OMat, first guess at the structure, which DFT may not use (5 atoms): 8 s on 4 vCPUs (AMD EPYC).", "Our DFT code, r²SCAN single point, 12 runs: from 5 s (5 atoms, 150 k-points, spin-polarised) to 29 s (10 atoms, 384 k-points, spin-polarised, light settings) on 4 vCPUs (AMD EPYC), summing to 2.8 min.", "Our DFT code, r²SCAN single point, 3 runs (spin-polarised): from 16 s (10 atoms, 384 k-points, light settings) to 22 s (20 atoms, 256 k-points, light settings) on 16 vCPUs (AMD EPYC), summing to 54 s.", "Our DFT code, r²SCAN relaxation (5 atoms, 686 k-points, spin-polarised, 6 steps): 20 s on 4 vCPUs (AMD EPYC).", "Our DFT code, r²SCAN relaxation, 2 runs (10 atoms, 320 k-points, spin-polarised, 7 steps): 16 to 18 s each on 16 vCPUs (AMD EPYC).", "Our DFT code, r²SCAN single point with band energies (5 atoms, 1,458 k-points, bands at 322 k-points, spin-polarised): 14 s on 16 vCPUs (AMD EPYC).", "Our DFT code, r²SCAN single point with density of states (5 atoms, 432 k-points, 3,456-point k-mesh for the density of states, spin-polarised): 17 s on 4 vCPUs (AMD EPYC).", "Our DFT code, r²SCAN+SOC single point with density of states (5 atoms, 432 k-points, 3,456-point k-mesh for the density of states): 19 s on 16 vCPUs (AMD EPYC).", "Together these used 46 vCPU-minutes."]}}